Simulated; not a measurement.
{"property": "formation energy and charge levels of a defect in a 2D semiconductor or insulator", "host": "monolayer PtS₂ (1T)", "formula": "PtS2", "defect": "an adatom of Ti", "symbol": "Ti_ad", "series": ["Adatoms on monolayer PtS₂, with what is put in changing", "Monolayers with Ti as an adatom, with the host changing"], "method": "Plane-wave PAW DFT in our DFT code, on a free-standing monolayer that repeats only in its plane, with no symmetry and no vibrations. r²SCAN+rVV10 made 121 rough relaxations in a cell of 36 sites at one k-point, from different sites, remade bonds, random moves and net spins, and from the lowest neutral shapes among 120 relaxations in the learned potential PET-MAD and in another. r²SCAN+rVV10 relaxed the lowest few at each charge in the main cell of 75 sites at Γ, and HSE06, which has no dispersion here, relaxed the lowest few of those, and each charge's shape at the next. r²SCAN+rVV10 also tried HSE06's lowest. rev-vdW-DF2 relaxed only r²SCAN+rVV10's lowest, or failing that HSE06's. Each of these three functionals has its own lattice, which is held. Forces were brought under 0.025 eV/Å. The charges from −2 to +2 were tried. The screened hybrid is a single point on HSE06's structure. It is r²SCAN with a share of exact exchange that follows the sheet's calculated screening, from 7% at short range to 100% at long range. Spin–orbit coupling is only in the values that name it, which are single points with any moment along the normal. Each listed charge's lowest state in the main cell was tested by our DFT code's search for lower electronic states. A charged cell is corrected to a lone defect by our own form of the dielectric-slab correction (after Komsa and others, Phys. Rev. X 4, 031044), with r²SCAN+rVV10's static polarisabilities and the far atoms' potentials.", "lab_check_and_known_error": "This kind missed its lab check for levels, sites and ionisation energies, and passed it for the type of doping. The levels were measured by tunnelling in Mo and W dichalcogenides on substrates, while these sheets are free, and are themselves uncertain by 0.1 to 0.35 eV. With spin–orbit shifts added, HSE06's one-electron levels missed 21 measured depths by 0.30 eV on average (14% of the gap, against a mark of 10%), mostly by being shallower, and ordered 87% of clearly different pairs rightly. Its charge transition levels missed 12 by 0.29 eV (15%), the screened hybrid's by 0.27 (14%), and both ordered only 55% rightly. HSE06 had the measured type of doping in 24 of 26 cases, and the site, shape or spin in 10 of 14, some of them measured on thicker crystals, and two hosts' ionisation energies missed by 3% on average. Before doubtful measurements were set aside those were 25 of 29, 10 of 15 and, for three hosts, 6%. No formation energy was checked against a measurement. In r²SCAN+rVV10, and mostly in Mo and W dichalcogenides, a cell about twice as large moved formation energies and levels by 0.02 eV on average (under 1% of the mean energy or gap), though a shallow carrier's can move by 0.2. In that functional VASP repeated 49 formation energies to 0.02 eV on average (0.7% of their mean size), and 99 levels to under 0.01 eV (0.3% of the gap). In 59 cases from across this kind, a search with three times the starts found an HSE06 state that was over 0.1 eV lower (4% of a typical gap) at 10 of 195 charges, by up to 0.85 eV, though at none in a Mo or W dichalcogenide.", "definitions": "A defect counts as named while its guests stay near their sites and no other atom leaves its own by most of a bond. Other defects of the same atoms, such as swaps, weren't searched in full. Charge transition levels are thermodynamic, between the lowest shapes and spins found at each charge, and include the weakly screened energy of charging a sheet in vacuum. Of the band gaps, only the screened hybrid's and G₀W₀'s have that energy too, so a level just beyond another method's edge (a negative depth) can be inside a free sheet's gap. The screened hybrid's depths can be a few tenths of an eV too large, as its gap is mostly wider than G₀W₀'s and lacks spin–orbit coupling. A substrate or a dielectric would narrow the gap, and make donors and acceptors shallower. A carrier spreads over the cell if its mean weight on the outer half of the atoms is over 60% of that on all. A charge that is only such a carrier isn't counted, and a method that doesn't hold a charge has no value for its levels. A defect that is positive at mid-gap acts as a donor, and one that is negative as an acceptor, while a neutral one may still be a deep trap. There two charges are given where a level lies within 0.1 eV, and a neutral defect's spread carrier counts as given up. The screening length is 2π times the in-plane polarisability. One-electron levels are Kohn–Sham eigenvalues above that method's valence band, aligned by the far atoms with no charge correction. They're among the ten bands on either side of the last filled one, less those that spread over the cell. Without spin or spin–orbit coupling each holds two electrons. HSE06's solid reservoirs have r²SCAN+rVV10's cells, which are scaled to its own minimum unless they hold layers, chains or molecules. In a limit that is rich in one of the host's elements, the monolayer sets the other's, and no further compound is considered. A method in which the monolayer is unstable against its elements has no such limits. Heights count from the bent sheet, and nearest atoms are in Å from the defect's middle, with z along the normal. Moments are Hirshfeld's. A small v is a vacancy.", "notes": ["HSE06 suits metals poorly, so its formation energies that rest on metallic Pt are less sure, though the levels don't rest on that. In HSE06, r²SCAN+rVV10 and rev-vdW-DF2 that metal has a cohesion of about 4.9, 6.1 and 5.9 eV an atom.", "In HSE06 and r²SCAN+rVV10 neutral Ti_ad is metastable, since the same atoms are lower as another defect, which is described at the end. No barrier between them was calculated, and no other neutral value is of that form.", "Ti_ad(+1) has another spin within 0.05 eV in HSE06, so its spin is undecided.", "At the charge -1, r²SCAN+rVV10's lowest state has its carrier too far from the defect to count, and the one that would count has another shape than HSE06's, so that method's values and those of the runs that start from it are left out.", "In HSE06 the level to the charge -2 lies well inside the conduction band, and isn't listed.", "In HSE06 the charge -1 is stable over less than 0.15 eV, which is within the method's error."], "host_values": {"lattice_constants_Å": {"HSE06": [3.525], "r²SCAN+rVV10": [3.524], "rev-vdW-DF2": [3.551]}, "bonds_in_HSE06_Å": {"Pt–S": [2.38]}, "band_gap_eV": {"HSE06": 2.69, "screened hybrid": 3.16, "r²SCAN+rVV10": 2.06, "rev-vdW-DF2": 1.76, "r²SCAN+rVV10 with spin–orbit coupling": 2.02, "G₀W₀ from r²SCAN, on HSE06's structure": 3.03}, "valence_band_from_the_vacuum_eV": {"HSE06": -7.02, "screened hybrid": -7.26, "r²SCAN+rVV10": -6.68, "rev-vdW-DF2": -6.56, "r²SCAN+rVV10 with spin–orbit coupling": -6.6}, "static_screening_length_in_r²SCAN+rVV10_Å": 37.1, "carriers_trapped_by_the_perfect_sheet": {"about": "In the same cells and methods, the sheet with no defect was searched for a pair of holes or of electrons that traps itself, from joined atoms and broken bonds, and in HSE06 for a single carrier, from a few distortions. A positive depth means that they are lower trapped than in the band, and a negative one that the state is metastable. No barrier to trapping was calculated, and none of this was checked against a measurement.", "states": [{"carriers": "an electron", "structure_in_HSE06": "No bond is made or broken. The largest moment is 0.37 μB, on Pt.", "transition": "(0/-1)", "below_the_conduction_band_eV": {"HSE06": -0.29, "screened hybrid": 0.0}}, {"carriers": "a hole", "structure_in_HSE06": "No bond is made or broken. The largest moment is 0.27 μB, on S.", "transition": "(+1/0)", "above_the_valence_band_eV": {"HSE06": -0.38}}]}, "formation_energy_eV_per_formula_unit": {"HSE06": -1.43, "r²SCAN+rVV10": -1.1, "rev-vdW-DF2": -0.99}}, "formation_energy_when_neutral_eV": {"caution": "Some of these results are doubtful; see the notes after them.", "from hcp Ti": {"HSE06": -0.12, "r²SCAN+rVV10": -0.12, "rev-vdW-DF2": -0.03}, "notes_on_the_results": {"caution": ["In HSE06 the neutral adatom has moved one of the sheet's atoms 1.4 Å off its site, so this isn't a plain adatom's value. At the charge 0 the same atoms were 1.2 eV lower as another defect, in HSE06, which isn't counted."]}}, "energy_released_as_the_free_neutral_atom_joins_the_sheet_eV": {"HSE06": 4.21, "r²SCAN+rVV10": 4.99, "rev-vdW-DF2": 5.43}, "charge_with_the_Fermi_level_at_mid_gap": {"HSE06": "0", "screened hybrid": "0"}, "charges_stable_within_the_gap": {"HSE06": [2, 0, -1], "screened hybrid": [2, 1, 0, -1]}, "charge_transition_levels": [{"transition": "(+2/+1)", "from_the_vacuum_eV": {"HSE06": -6.5, "screened hybrid": -6.84, "r²SCAN+rVV10": -6.99, "rev-vdW-DF2": -7.4, "r²SCAN+rVV10 with spin–orbit coupling": -6.97}, "above_the_valence_band_eV": {"HSE06": 0.51, "screened hybrid": 0.42, "r²SCAN+rVV10": -0.31, "rev-vdW-DF2": -0.83, "r²SCAN+rVV10 with spin–orbit coupling": -0.37}, "below_the_conduction_band_eV": {"HSE06": 2.18, "screened hybrid": 2.74, "r²SCAN+rVV10": 2.38, "rev-vdW-DF2": 2.59, "r²SCAN+rVV10 with spin–orbit coupling": 2.39}, "notes_on_the_results": {"caution": ["In HSE06 the charge +1 is never the lowest (negative U)."]}}, {"transition": "(+1/0)", "caution": "Some of these results are doubtful; see the notes after them.", "from_the_vacuum_eV": {"HSE06": -6.54, "screened hybrid": -6.52, "r²SCAN+rVV10": -6.44, "rev-vdW-DF2": -6.41, "r²SCAN+rVV10 with spin–orbit coupling": -6.43}, "above_the_valence_band_eV": {"HSE06": 0.48, "screened hybrid": 0.75, "r²SCAN+rVV10": 0.24, "rev-vdW-DF2": 0.15, "r²SCAN+rVV10 with spin–orbit coupling": 0.17}, "below_the_conduction_band_eV": {"HSE06": 2.21, "screened hybrid": 2.41, "r²SCAN+rVV10": 1.82, "rev-vdW-DF2": 1.61, "r²SCAN+rVV10 with spin–orbit coupling": 1.85}, "notes_on_the_results": {"caution": ["In HSE06 the neutral adatom has moved one of the sheet's atoms 1.4 Å off its site, so this isn't a plain adatom's value. At the charge 0 the same atoms were 1.2 eV lower as another defect, in HSE06, which isn't counted. In HSE06 the charge +1 is never the lowest (negative U)."]}}, {"transition": "(0/-1)", "caution": "Some of these results are doubtful; see the notes after them.", "from_the_vacuum_eV": {"HSE06": -4.46, "screened hybrid": -4.46}, "above_the_valence_band_eV": {"HSE06": 2.55, "screened hybrid": 2.81}, "below_the_conduction_band_eV": {"HSE06": 0.13, "screened hybrid": 0.35}, "notes_on_the_results": {"caution": ["In HSE06 the neutral adatom has moved one of the sheet's atoms 1.4 Å off its site, so this isn't a plain adatom's value. At the charge 0 the same atoms were 1.2 eV lower as another defect, in HSE06, which isn't counted. At the charge -1 the same atoms were 1.7 eV lower as another defect, in r²SCAN+rVV10's rough search, which isn't counted."]}}, {"transition": "(+2/0)", "caution": "Some of these results are doubtful; see the notes after them.", "from_the_vacuum_eV": {"HSE06": -6.52, "screened hybrid": -6.68, "r²SCAN+rVV10": -6.72, "rev-vdW-DF2": -6.9, "r²SCAN+rVV10 with spin–orbit coupling": -6.7}, "above_the_valence_band_eV": {"HSE06": 0.5, "screened hybrid": 0.59, "r²SCAN+rVV10": -0.04, "rev-vdW-DF2": -0.34, "r²SCAN+rVV10 with spin–orbit coupling": -0.1}, "below_the_conduction_band_eV": {"HSE06": 2.19, "screened hybrid": 2.57, "r²SCAN+rVV10": 2.1, "rev-vdW-DF2": 2.1, "r²SCAN+rVV10 with spin–orbit coupling": 2.12}, "notes_on_the_results": {"caution": ["In HSE06 the neutral adatom has moved one of the sheet's atoms 1.4 Å off its site, so this level may join two forms. At the charge 0 the same atoms were 1.2 eV lower as another defect, in HSE06, which isn't counted."]}}], "agreement_of_the_methods": "HSE06, r²SCAN+rVV10 and rev-vdW-DF2 all put the formation energy from the elements within 0.15 eV of zero. HSE06 and screened hybrid agree on its charge at mid-gap. From the vacuum, the 4 functionals' (+2/+1) levels span 0.90 eV, or 33% of HSE06's gap. From the vacuum, the 4 functionals' (+1/0) levels span 0.13 eV, or 5% of HSE06's gap. From the vacuum, the 2 functionals' (0/-1) levels span 0.00 eV, or 0% of HSE06's gap. From the vacuum, the 4 functionals' (+2/0) levels span 0.38 eV, or 14% of HSE06's gap.", "states": [{"charge": 2, "method": "HSE06", "net_spin_μB": 2, "structure": "One Ti lies 1.48 Å beyond the sheet's outer plane of atoms, in line with a site of Pt along the normal, with 3 S at 2.47 Å and 1 Pt at 2.79 Å.", "largest_moments_μB": ["Ti 1.78", "Pt 0.06"], "Bader_charges_e": ["Ti +1.46"], "one_electron_levels_in_the_gap_eV": {"HSE06": ["2.32 (×3): up, empty, 53% on S, 33% on Pt, 15% on Ti", "2.59 (×2): up, empty, 58% on S, 36% on Pt, 6% on Ti", "2.63: up, empty, 48% on S, 31% on Pt, 21% on Ti", "2.31 (×2): down, empty, 56% on S, 35% on Pt, 9% on Ti", "2.43 (×3): down, empty, 57% on S, 37% on Pt, 7% on Ti"], "r²SCAN+rVV10 with spin–orbit coupling": ["0.10: filled", "0.13: filled", "1.46 (×2): empty", "1.53 (×2): empty", "1.56: empty", "1.66 (×2): empty", "1.74: empty", "1.78: empty", "1.89 (×2): empty", "1.95: empty", "2.00 (×3): empty"]}, "charge_correction_eV": 3.78, "nearest_atoms": ["Ti 0.00 0.00 2.73", "S 1.73 -1.00 1.29", "S 0.00 2.00 1.29", "S -1.73 -1.00 1.29", "Pt 0.00 0.00 -0.05"], "next_states_found": [{"higher_by_eV": {"HSE06": 0.35}, "net_spin_μB": 2, "structure": "One Ti lies 1.10 Å beyond the sheet's outer plane of atoms, in line with a site of S on the sheet's far side along the normal, with 3 S at 2.35 Å and 3 Pt at 3.08 Å."}, {"higher_by_eV": {"HSE06": 0.42}, "net_spin_μB": 0, "structure": "One Ti lies 0.24 Å beyond the sheet's outer plane of atoms, in a hollow, with 4 S at 2.26, 2.31, 2.40 and 2.47 Å and 3 Pt at 2.45, 2.61 and 2.79 Å. Of the host's atoms, these have drawn apart: Pt–S from 2.38 to 3.46 Å. The sheet bends by 0.3 Å across the cell."}]}, {"charge": 1, "method": "HSE06", "net_spin_μB": 1, "structure": "One S lies 1.09 Å outwards and 0.68 Å sideways from a site of S, with 1 Ti at 2.16 Å and 1 Pt at 2.50 Å. From it, that site's other neighbours are 2 Pt at 3.49 and 3.57 Å. One Ti lies 0.22 Å outwards and 1.28 Å sideways from a site of S, with 4 S at 2.16, 2.48, 2.55 and 2.75 Å and 4 Pt at 2.40, 2.50, 3.15 and 3.52 Å.", "largest_moments_μB": ["S 0.38", "Pt 0.22", "Ti 0.13"], "Bader_charges_e": ["S -0.67", "Ti +1.74"], "one_electron_levels_in_the_gap_eV": {"HSE06": ["0.10: up, filled, 68% on S, 27% on Pt, 6% on Ti", "0.56: up, filled, 65% on S, 25% on Pt, 10% on Ti", "2.24: up, empty, 48% on S, 32% on Pt, 21% on Ti", "2.44: up, empty, 51% on S, 34% on Pt, 15% on Ti", "2.55: up, empty, 53% on S, 36% on Pt, 11% on Ti", "2.68: up, empty, 57% on S, 37% on Pt, 6% on Ti", "0.56: down, filled, 62% on S, 25% on Pt, 12% on Ti", "1.30: down, empty, 57% on S, 30% on Pt, 13% on Ti", "2.28: down, empty, 48% on S, 32% on Pt, 19% on Ti", "2.47: down, empty, 53% on S, 35% on Pt, 12% on Ti", "2.60: down, empty, 55% on S, 37% on Pt, 8% on Ti"], "r²SCAN+rVV10 with spin–orbit coupling": ["0.16: filled", "0.37: filled", "0.45: filled", "0.64: empty", "1.56 (×2): empty", "1.79 (×2): empty", "1.89 (×2): empty", "1.97 (×2): empty", "2.01 (×2): empty"]}, "charge_correction_eV": 0.83, "nearest_atoms": ["S -0.03 -0.88 2.43", "Ti 0.05 1.08 1.51", "Pt -0.03 -2.24 0.33", "Pt 1.87 0.87 -0.05", "Pt -1.91 0.79 -0.01", "S 1.75 2.88 1.34", "S -1.80 2.82 1.34", "S -0.04 1.78 -1.14", "S 1.67 -1.22 -0.99", "S -1.75 -1.26 -1.02", "Pt -0.03 3.86 0.06", "S 1.81 -3.30 1.38", "S -1.87 -3.33 1.39", "S 3.57 -0.13 1.22", "S -3.61 -0.19 1.25"], "next_states_found": [{"higher_by_eV": {"HSE06": 0.02}, "net_spin_μB": 3, "structure": "One Ti lies 1.29 Å beyond the sheet's outer plane of atoms, in line with a site of Pt along the normal, with 3 S at 2.42 and 2.46 (×2) Å and 1 Pt at 2.72 Å. Of the host's atoms, these have drawn apart: Pt–S from 2.38 to 2.96 Å."}, {"higher_by_eV": {"HSE06": 0.06}, "net_spin_μB": 1, "structure": "One Ti lies 1.30 Å beyond the sheet's outer plane of atoms, in line with a site of Pt along the normal, with 3 S at 2.42 and 2.46 (×2) Å and 1 Pt at 2.73 Å. Of the host's atoms, these have drawn apart: Pt–S from 2.38 to 2.96 Å. Its moments are opposed (a broken-symmetry state), so this isn't a true gap between multiplets."}]}, {"charge": 0, "method": "HSE06", "net_spin_μB": 0, "structure": "One S lies 1.19 Å outwards and 0.80 Å sideways from a site of S, with 1 Ti at 2.15 Å and 1 Pt at 2.52 Å. From it, that site's other neighbours are 2 Pt at 3.65 Å. One Ti lies 0.23 Å outwards and 1.10 Å sideways from a site of S, with 4 S at 2.15, 2.63 (×2) and 2.86 Å and 4 Pt at 2.41 (×2), 3.34 and 3.38 Å.", "Bader_charges_e": ["S -0.71", "Ti +1.71"], "one_electron_levels_in_the_gap_eV": {"HSE06": ["0.01: filled, 81% on S, 18% on Pt", "0.52: filled, 62% on S, 24% on Pt, 14% on Ti", "0.62: filled, 67% on S, 24% on Pt, 9% on Ti", "2.41: empty, 51% on S, 34% on Pt, 15% on Ti", "2.63: empty, 54% on S, 38% on Pt, 8% on Ti"], "r²SCAN+rVV10 with spin–orbit coupling": ["0.07 (×2): filled", "0.45 (×2): filled", "0.56 (×2): filled", "1.71 (×2): empty", "1.92 (×2): empty"]}, "nearest_atoms": ["S 0.00 -0.90 2.51", "Ti 0.00 1.00 1.49", "Pt 0.00 -2.18 0.33", "Pt 1.84 0.94 -0.06", "Pt -1.84 0.94 -0.06", "S 1.74 2.96 1.25", "S -1.74 2.96 1.25", "S 0.00 1.89 -1.23", "S -1.68 -1.16 -1.00", "S 1.68 -1.16 -1.01", "S 1.85 -3.23 1.39", "S -1.85 -3.23 1.39", "Pt 0.00 3.97 -0.03", "S 3.55 -0.04 1.22", "S -3.56 -0.04 1.22"]}, {"charge": -1, "method": "HSE06", "net_spin_μB": 1, "structure": "One S lies 1.12 Å outwards and 0.85 Å sideways from a site of S, with 1 Ti at 2.20 Å and 1 Pt at 2.43 Å. From it, that site's other neighbours are 2 Pt at 3.62 Å. One Ti lies 0.29 Å outwards and 1.17 Å sideways from a site of S, with 4 S at 2.20, 2.66 (×2) and 2.85 Å and 4 Pt at 2.44 (×2), 3.31 and 3.49 Å. The sheet bends by 0.2 Å across the cell.", "largest_moments_μB": ["Ti 0.80", "Pt 0.07", "S 0.06"], "Bader_charges_e": ["S -0.76", "Ti +1.60"], "one_electron_levels_in_the_gap_eV": {"HSE06": ["0.01 (×2): up, filled, 76% on S, 21% on Pt", "0.12: up, filled, 67% on S, 33% on Pt", "0.16: up, filled, 78% on S, 17% on Pt, 5% on Ti", "0.75: up, filled, 63% on S, 25% on Pt, 11% on Ti", "0.80: up, filled, 66% on S, 26% on Pt, 8% on Ti", "1.52: up, filled, 55% on Ti, 28% on S, 17% on Pt", "0.06: down, filled, 73% on S, 26% on Pt", "0.12: down, filled, 67% on S, 33% on Pt", "0.16: down, filled, 79% on S, 18% on Pt", "0.81 (×2): down, filled, 66% on S, 27% on Pt, 7% on Ti"]}, "charge_correction_eV": 0.8, "nearest_atoms": ["S 0.00 -0.95 2.47", "Ti 0.00 1.06 1.58", "Pt 0.00 -2.23 0.40", "Pt 1.85 0.94 0.00", "Pt -1.85 0.94 0.00", "S 1.79 2.99 1.25", "S -1.79 2.99 1.25", "S 0.00 1.87 -1.16", "S -1.67 -1.16 -0.93", "S 1.67 -1.16 -0.93", "S -1.86 -3.27 1.42", "S 1.86 -3.27 1.42", "Pt 0.00 3.97 0.00", "S -3.57 -0.05 1.25", "S 3.57 -0.05 1.25"], "next_states_found": [{"higher_by_eV": {"HSE06": 0.38}, "net_spin_μB": 1, "structure": "One Ti lies 0.14 Å beyond the sheet's outer plane of atoms, in line with a site of S on the sheet's far side along the normal, with 4 S at 2.33 (×2) and 2.38 (×2) Å and 3 Pt at 2.50, 2.56 and 2.70 Å. Of the host's atoms, these have drawn apart: Pt–S from 2.38 to 2.83 Å and Pt–S from 2.38 to 3.24 Å (×2)."}, {"higher_by_eV": {"HSE06": 0.55}, "net_spin_μB": 3, "structure": "One Ti lies 0.27 Å beyond the sheet's outer plane of atoms, in line with a site of S on the sheet's far side along the normal, with 4 S at 2.36, 2.38 (×2) and 2.44 Å and 3 Pt at 2.57, 2.65 and 2.74 Å. Of the host's atoms, these have drawn apart: Pt–S from 2.38 to 2.94 Å, Pt–S from 2.38 to 2.97 Å and Pt–S from 2.38 to 3.33 Å. The sheet bends by 0.2 Å across the cell."}]}], "lowest_neutral_shapes_of_the_search": [{"method": "r²SCAN+rVV10, roughly, in the small cell", "above_the_lowest_eV": 0.0, "net_spin_μB": 0, "structure": "One S lies 1.20 Å outwards and 0.81 Å sideways from a site of S, with 1 Ti at 2.16 Å and 1 Pt at 2.54 Å. From it, that site's other neighbours are 2 Pt at 3.67 Å. One Ti lies 0.22 Å outwards and 1.09 Å sideways from a site of S, with 4 S at 2.16, 2.62 (×2) and 2.91 Å and 4 Pt at 2.41 (×2), 3.34 and 3.38 Å."}, {"method": "r²SCAN+rVV10, roughly, in the small cell", "above_the_lowest_eV": 0.95, "net_spin_μB": 0, "structure": "One Ti lies 0.14 Å beyond the sheet's outer plane of atoms, in line with a site of S on the sheet's far side along the normal, with 4 S at 2.29, 2.38 and 2.41 (×2) Å and 3 Pt at 2.44, 2.57 and 2.73 Å. Of the host's atoms, these have drawn apart: Pt–S from 2.39 to 3.29 Å (×2)."}, {"method": "r²SCAN+rVV10, roughly, in the small cell", "above_the_lowest_eV": 1.18, "net_spin_μB": 2, "structure": "One Ti lies 1.09 Å beyond the sheet's outer plane of atoms, in line with a site of Pt along the normal, with 3 S at 2.35 and 2.42 (×2) Å and 1 Pt at 2.61 Å. Of the host's atoms, these have drawn apart: Pt–S from 2.39 to 3.24 Å."}, {"method": "r²SCAN+rVV10, roughly, in the small cell", "above_the_lowest_eV": 1.59, "net_spin_μB": 4, "structure": "One Ti lies 1.16 Å beyond the sheet's outer plane of atoms, in line with a site of Pt along the normal, with 3 S at 2.33 (×2) and 2.39 Å and 1 Pt at 2.66 Å."}], "the_same_neutral_atoms_as_another_defect": {"lower_by_eV": {"HSE06": 1.2, "r²SCAN+rVV10": 1.15}, "method": "HSE06", "net_spin_μB": 0, "structure": "One Pt lies 1.81 Å along the normal and 0.74 Å sideways from a site of Pt, with 2 S at 2.25 Å and 1 Ti at 2.38 Å. From it, that site's other neighbours are 4 S at 2.97, 3.25 and 4.15 (×2) Å. One Ti lies 0.28 Å along the normal and 0.33 Å sideways from a site of Pt, with 4 S at 2.32 (×2), 2.39 and 2.49 Å and 3 Pt at 2.38 and 3.25 (×2) Å."}, "run_times": ["r²SCAN+rVV10 single point in our DFT code (36 atoms): 13 s on 4 vCPUs (AMD EPYC).", "r²SCAN+rVV10 rough relaxations of the search, up to eight in turn, in our DFT code, 22 runs (37 atoms): 228 to 2,768 s each on 4 vCPUs (AMD EPYC, Intel Xeon).", "relaxations with a learned potential, and not DFT (37 atoms): 16 s on one shared H100.", "relaxations with the learned potential PET-MAD, and not DFT (37 atoms): 160 s on 16 vCPUs (AMD EPYC).", "r²SCAN+rVV10 single point in our DFT code, 7 runs (75 to 76 atoms): 20 to 104 s each on 16 vCPUs (AMD EPYC, Intel Xeon).", "r²SCAN+rVV10 relaxation in our DFT code, 22 runs (76 atoms): 37 to 569 s each on 16 vCPUs (AMD EPYC, Intel Xeon).", "HSE06 single point in our DFT code (75 atoms): 12 s on one H200.", "HSE06 relaxation in our DFT code, 17 runs (76 atoms): 10 to 27 s each on one H200.", "HSE06 relaxation in our DFT code, 6 runs (76 atoms): 103 to 520 s each on 16 vCPUs (AMD EPYC, Intel Xeon).", "r²SCAN+rVV10 search for a lower electronic state in our DFT code, 7 runs (76 atoms): 105 to 540 s each on 16 vCPUs (AMD EPYC, Intel Xeon).", "HSE06 search for a lower electronic state in our DFT code, 5 runs (76 atoms): 20 to 28 s each on one H200.", "screened hybrid single point in our DFT code (75 atoms): 20 s on one H200.", "screened hybrid single point with a search for a lower electronic state in our DFT code, 4 runs (76 atoms): 27 to 68 s each on one H200.", "rev-vdW-DF2 single point in our DFT code (75 atoms): 12 s on 16 vCPUs (AMD EPYC).", "rev-vdW-DF2 relaxation with a search for a lower electronic state in our DFT code, 5 runs (76 atoms): 35 to 210 s each on 16 vCPUs (AMD EPYC, Intel Xeon).", "r²SCAN+rVV10 spin–orbit single point in our DFT code (75 atoms): 12 s on one H200.", "r²SCAN+rVV10 spin–orbit single point with a search for a lower electronic state in our DFT code, 4 runs (76 atoms): 13 to 25 s each on one H200.", "HSE06 search for a lower electronic state in our DFT code, 2 runs (76 atoms): 265 to 493 s each on 32 vCPUs (AMD EPYC).", "screened hybrid single point with a search for a lower electronic state in our DFT code (76 atoms): 1,261 s on 32 vCPUs (Intel Xeon).", "r²SCAN+rVV10 spin–orbit single point with a search for a lower electronic state in our DFT code (76 atoms): 133 s on 32 vCPUs (Intel Xeon)."]}